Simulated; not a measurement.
{"formula": "Bi12GeO20", "space_group": "I23", "property": "second-order optical susceptibility", "method": {"name": "r²SCAN perturbation theory to third order, for the electrons at low frequency with the ions held", "program": "The DFT code, with our own scripts for the figures over directions", "known_error": "In our tests on 17 crystals with gaps over 1.5 eV in r²SCAN, a main entry was typically 15% from the one measured with infrared light and at worst 3 times it, in NaNO₂, and small entries were far rougher."}, "notes": ["The response has local fields but no excitons, and keeps r²SCAN's own gap, which is about 2.9 eV on its k-mesh, though a mesh can miss the band edges.", "d is half of χ⁽²⁾, in Voigt's notation with x, y and z along a, b and c. Symmetry, and Kleinman's at low frequency, gives the entries that aren't listed, and all change sign in the inverted crystal.", "A powder's d is Kurtz and Perry's root mean square over orientations, which ignores phase matching. The largest d is a size, without its sign.", "A direction in square brackets is a lattice vector's.", "The tests that give the known error had no compound of Bi.", "The values leave out spin–orbit coupling.", "The remaining notes are on the crystal's structure and ground state.", "With spin–orbit coupling a gap in r²SCAN is usually too narrow, so it needn't be nearer the real one than the gap without."], "caution": "The crystal's structure or ground state is in some doubt; see the notes after the results.", "values": {"powder_d_pm_per_V": 3.65, "largest_d_with_pump_and_harmonic_polarised_alike_pm_per_V": 4.99, "light_polarised_for_that_d": "along [111]", "d_pm_per_V": {"d14": 4.32}, "refractive_index": 2.384, "miller_ratio_pm_per_V": 0.036}, "measured": ["Measured: refractive index 2.55.", "Measured: refractive index 2.5476 (sillenite, single crystal, at 632.8 nm)."], "structure": {"cell": {"a": 10.191}, "sites": [["Bi", "24f", 0.0165, 0.1762, 0.6813], ["Ge", "2a", 0, 0, 0], ["O", "8c", 0.1003, 0.1003, 0.1003], ["O", "8c", 0.3049, 0.3049, 0.3049], ["O", "24f", 0.0127, 0.3663, 0.2515]], "relaxed_in": "r²SCAN", "starting_structure": "a measured one from the Crystallography Open Database"}, "ground_state": {"method": "r²SCAN", "program": "dft", "energy_above_hull_meV_per_atom": 0, "magnetic_order": "none"}, "notes_on_the_results": {"notes": ["Miller's ratio is the powder's d over the cube of the mean linear susceptibility. The run bounds its own numerical error at 0.07 pm/V in an entry of d.", "The remaining notes are on the crystal's structure and ground state.", "The ground state's band edges weren't searched for again with spin–orbit coupling, so its gap with that may be too wide.", "Without spin–orbit coupling, a wide gap in r²SCAN of an oxide of Bi is typically within about 10% of the measured edge of absorption."]}, "run_times": {"this_property": ["r²SCAN DFPT Raman tensors and χ⁽²⁾ with their ground state (33 atoms, 2×2×2 k-mesh, 4×4×4 k-mesh for the field's response in a reduced basis): 51 min on 16 vCPUs (Intel Xeon)."]}}